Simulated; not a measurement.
{"formula": "Ti5AuGa4", "space_group": "P4/mmm", "property": "relaxed structure and formation energy", "method": {"name": "r²SCAN", "program": "dft", "known_error": "On alloys and other crystals with few anions or none in our tests, it missed measured formation enthalpies by 0.05 eV per atom and volumes by 1.5% on average. Its competing phases and elements may have used any of our builds. Put on one zero, their energies agreed within 0.13 meV per atom in nine of ten, but about one magnetic run in fifty ended in another state."}, "notes": ["A learned potential took the relaxation's first steps, and DFT finished it. No distortion of lower symmetry was looked for, except any that an order of spins or orbitals brings, so the crystal may be unstable against one.", "The values with spin–orbit coupling rest on a further run, with no atom moved and the spins started along c. All the others leave it out.", "The hull is built from a list of measured and predicted phases of these elements, in the same method. Most of those were relaxed by a learned potential and then loosely by DFT, which in a few left the potential's cell as it was.", "In our tests the cohesive energies of 22 transition metals missed by 0.4 eV per atom on average, and a compound carries its elements' errors in proportion.", "The states at the Fermi level are averaged over about 0.1 eV.", "A label such as Ti1 counts that element's sites, in the structure's order.", "The formation energy is relative to ω-Ti (lower in r²SCAN than its usual form), fcc Au and α-Ga.", "Our list of phases has no other structure of this formula, so none was compared.", "r²SCAN can give a metal moments that are too large, or that the real one lacks, and can choose the wrong order."], "caution": "Some of these results are doubtful; see the notes after them.", "structure": {"cell": {"a": 2.82, "c": 19.763}, "sites": [["Ti", "1a", 0, 0, 0], ["Ti", "2g", 0, 0, 0.1991], ["Ti", "2g", 0, 0, 0.3957], ["Au", "1d", 0.5, 0.5, 0.5], ["Ga", "2h", 0.5, 0.5, 0.0995], ["Ga", "2h", 0.5, 0.5, 0.2979]], "relaxed_in": "r²SCAN", "before_relaxation": {"source": "a calculated one from the Alexandria database", "space_group": "P4/mmm", "cell": {"a": 2.841, "c": 19.786}, "sites": [["Ti", "1a", 0, 0, 0], ["Ti", "2g", 0, 0, 0.199], ["Ti", "2g", 0, 0, 0.395], ["Au", "1d", 0.5, 0.5, 0.5], ["Ga", "2h", 0.5, 0.5, 0.0996], ["Ga", "2h", 0.5, 0.5, 0.2983]]}}, "values": {"formation_energy_eV_per_atom": -0.507, "energy_above_hull_meV_per_atom": 12, "cohesive_energy_eV_per_atom": 4.33, "band_gap_eV": 0.0, "states_at_fermi_level_per_eV_per_atom": 0.61, "unenhanced_sommerfeld_coefficient_mJ_per_K2_per_mol_of_atoms": 1.43, "density_g_per_cm3": 7.56, "volume_Å3_per_atom": 15.72, "magnetic_order": "antiferromagnetic", "kind_of_order_is_decided_in_this_method": true, "net_moment_μB_per_formula_unit": 0.0, "formation_energy_with_spin_orbit_eV_per_atom": -0.516, "band_gap_with_spin_orbit_eV": 0.0, "states_at_fermi_level_with_spin_orbit_per_eV_per_atom": 0.61, "dimensions_of_bonding": 3, "is_polar": false, "nearest_neighbours_Å": {"Ti–Ga": 2.78, "Au–Au": 2.82}, "neighbours": {"Ti1": "8 Ga at 2.80 Å and 4 Ti at 2.82 Å [cuboctahedron]", "Ti2": "8 Ga (4 at 2.79 and 4 at 2.80 Å) and 4 Ti at 2.82 Å [cuboctahedron]", "Ti3": "4 Ga at 2.78 Å, 4 Ti at 2.82 Å and 4 Au at 2.87 Å [cuboctahedron]", "Au": "4 Au at 2.82 Å and 8 Ti at 2.87 Å [cuboctahedron]", "Ga1": "8 Ti at 2.80 Å and 4 Ga at 2.82 Å [cuboctahedron]", "Ga2": "8 Ti (4 at 2.78 and 4 at 2.79 Å) and 4 Ga at 2.82 Å [cuboctahedron]"}, "shortest_distances_of_other_pairs_Å": {"Au–Ga": 3.99}, "lowest_mixture_of_other_formulas": [{"formula": "Ti6AuGa5", "space_group": "Immm", "share_of_atoms": 0.96, "formation_energy_eV_per_atom": -0.521, "structure_is_from": "OQMD"}, {"formula": "TiAu", "space_group": "Pmma", "share_of_atoms": 0.04, "formation_energy_eV_per_atom": -0.478, "structure_is_from": "the Materials Project"}], "energy_above_that_mixture_meV_per_atom": 12}, "notes_on_the_results": {"notes": ["In its magnetic order, a distortion shifts atoms by up to 0.01 Å, which is averaged out in the structure that is given."]}, "run_times": {"relaxation_and_ground_state": ["The learned potential PET-MAD, first guess at the structure, which DFT may not use (10 atoms): 9 s on 4 vCPUs (AMD EPYC).", "r²SCAN single point, 11 runs: from 10 s (10 atoms, 196 k-points, light settings) to 52 s (20 atoms, 98 k-points, spin-polarised, light settings) on 4 vCPUs (AMD EPYC), summing to 4.0 min.", "r²SCAN single point, 14 runs (spin-polarised): from 13 s (20 atoms, 121 k-points, light settings) to 1.9 min (40 atoms, 200 k-points) on 16 vCPUs, summing to 8.8 min.", "r²SCAN relaxation, 6 runs (spin-polarised): from 19 s (10 atoms, 242 k-points, 4 steps) to 2.5 min (40 atoms, 200 k-points, 5 steps) on 16 vCPUs (AMD EPYC), summing to 7.1 min.", "r²SCAN relaxation (10 atoms, 242 k-points, 5 steps): 20 s on 4 vCPUs (AMD EPYC).", "r²SCAN single point (20 atoms, 98 k-points, spin-polarised, light settings): 61 s on 16 vCPUs (AMD EPYC).", "r²SCAN single point (20 atoms, 98 k-points, spin-polarised, light settings): 4.7 min on 4 vCPUs (AMD EPYC).", "r²SCAN single point with band energies (40 atoms, 200 k-points, bands at 110 k-points, spin-polarised): 4.2 min on 16 vCPUs (AMD EPYC).", "r²SCAN single point with density of states (40 atoms, 30 k-points, 240-point k-mesh for the density of states, spin-polarised): 79 s on 16 vCPUs (AMD EPYC).", "r²SCAN+SOC single point with density of states (40 atoms, 30 k-points, 240-point k-mesh for the density of states): 4.8 min on 16 vCPUs (Intel Xeon).", "Together these used 7.9 vCPU-hours."]}}